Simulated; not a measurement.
{"formula": "Ce2PtSi2", "space_group": "C2/m", "property": "magnetic ground state among collinear orders", "method": {"name": "r²SCAN", "program": "dft", "known_error": "On compounds of Ce, Yb and the actinides in our tests, it told rightly whether a magnet has a net moment or is an antiferromagnet in 29 of 41, and gave moments to 30 of 43 that have no magnetic order. Its competing phases and elements may have used any of our builds. Put on one zero, their energies agreed within 0.13 meV per atom in nine of ten, but about one magnetic run in fifty ended in another state."}, "notes": ["The moments are spins alone, and a site's is that within a sphere whose radius is about 0.4 of its atom's shortest bond.", "A label such as Ce1 counts that element's sites, in the structure's order.", "The values with spin–orbit coupling rest on a further run, with no atom moved and the spins started along c. All the others leave it out. A small change in Ce's spin doesn't show that the coupling matters little.", "The polarisation is averaged over about 0.1 eV.", "r²SCAN leaves the 4f electron of trivalent Ce at the Fermi level, which can make an insulator a metal. A partly filled 4f shell has several states in r²SCAN, and a calculation can end in one that is up to 0.1 eV per atom above the lowest.", "r²SCAN can give a metal moments that are too large, or that the real one lacks, and can choose the wrong order.", "The moment on Ce is the spin alone, without the orbital moment, which opposes the spin and is usually larger."], "caution": "Some of these results are doubtful; see the notes after them.", "values": {"magnetic_order": "ferromagnetic", "kind_of_order_is_decided_in_this_method": false, "net_moment_μB_per_formula_unit": 2.19, "magnetisation_T": 0.23, "site_moments_μB": {"Ce1": 0.93, "Ce2": 0.96}, "spin_polarisation_at_fermi_level_percent": 59, "with_spin_orbit": {"sizes_of_spin_moments_μB": {"Ce": 0.92}, "net_spin_moment_μB_per_formula_unit": 2.13}, "without_it_on_the_same_k_points": {"sizes_of_spin_moments_μB": {"Ce": 0.95}, "net_spin_moment_μB_per_formula_unit": 2.17}, "list_of_orders": [{"order": "spins opposed in none of the Ce2–Ce2 pairs at 3.50 Å, none at 3.82 Å, none of the Ce1–Ce2 pairs at 3.92 Å and all of the Ce1–Ce1 pairs at 4.23 Å", "energy_meV_per_magnetic_atom": -0.6}, {"order": "parallel spins", "energy_meV_per_magnetic_atom": 0}, {"order": "spins opposed in none of the Ce2–Ce2 pairs at 3.50 Å, none at 3.82 Å, half of the Ce1–Ce2 pairs at 3.92 Å and all of the Ce1–Ce1 pairs at 4.23 Å", "energy_meV_per_magnetic_atom": 4.7}, {"order": "spins opposed in all of the Ce2–Ce2 pairs at 3.50 Å, all at 3.82 Å, none of the Ce1–Ce2 pairs at 3.92 Å and all of the Ce1–Ce1 pairs at 4.23 Å", "energy_meV_per_magnetic_atom": 6.4}]}, "structure": {"cell": {"a": 10.996, "b": 4.267, "c": 11.235, "beta": 121.15}, "sites": [["Ce", "4i", 0.0675, 0, 0.3538], ["Ce", "4i", 0.2031, 0, 0.0942], ["Pt", "4i", 0.2401, 0, 0.6892], ["Si", "4i", 0.3779, 0, 0.4126], ["Si", "4i", 0.4927, 0, 0.8874]], "relaxed_in": "r²SCAN", "starting_structure": "a calculated one from the Alexandria database"}, "ground_state": {"method": "r²SCAN", "program": "dft", "energy_above_hull_meV_per_atom": 5}, "notes_on_the_results": {"notes": ["By their coarse meshes of k-points, the list's energies can be several meV off.", "The magnetic order is undecided, since the lowest states are too close to rank with confidence. One of them has opposed spins and no net moment, and the values are for another.", "This is the lowest state found from 28 collinear starts. The list's distances and energies, per Ce, are from rougher runs with fewer k-points, on the structure relaxed from parallel spins. With the two compared states relaxed and with the full k-points, the best other state lies 0.1 meV per Ce higher. The list leaves out further states, from +6.3 up."]}}